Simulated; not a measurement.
{"formula": "C14H10O4", "space_group": "P2/c", "property": "Bader charges", "method": {"name": "r²SCAN+rVV10, with Bader's analysis of the density", "program": "our DFT code", "known_error": "In our tests on over 100 crystals, our DFT code's and VASP's mean charges of an element differed by 0.01 e in the median, and by about 0.3 e at most, in perchlorates, where our DFT code's match a calculation with all the electrons."}, "notes": ["Sites are numbered by element in the order of the structure's list, and are given only where an element's atoms differ by 0.05 e or more.", "A Bader charge is not an oxidation state: in a salt it's usually smaller, and in an alloy it also counts how the atoms share the space.", "Our own script averages the atoms' charges, and gives any maximum of the density on a bond between two like atoms of a non-metal or metalloid to those atoms.", "The remaining notes are on the crystal's structure and ground state.", "In a crystal of molecules, the gap in r²SCAN+rVV10 was typically 35 to 45% narrower than by G₀W₀ in our tests."], "structure": {"cell": {"a": 6.433, "b": 3.587, "c": 23.048, "beta": 102.82}, "sites": [["C", "4g", 0.0175, 0.1161, 0.2195], ["C", "4g", 0.0862, 0.0978, 0.1035], ["C", "4g", 0.108, 0.221, 0.3861], ["C", "4g", 0.1419, 0.2305, 0.3284], ["C", "4g", 0.2116, 0.0061, 0.7084], ["C", "4g", 0.2462, 0.0152, 0.6511], ["C", "4g", 0.2811, 0.6555, 0.9356], ["H", "4g", 0.1105, 0.0912, 0.0585], ["H", "4g", 0.2934, 0.3318, 0.3216], ["H", "4g", 0.3335, 0.1049, 0.7456], ["H", "4g", 0.3722, 0.3761, 0.5207], ["H", "4g", 0.3958, 0.1172, 0.6429], ["O", "4g", 0.2481, 0.2799, 0.4889], ["O", "4g", 0.4443, 0.496, 0.427]], "relaxed_in": "r²SCAN+rVV10", "starting_structure": "a measured one from the Crystallography Open Database"}, "values": {"mean_charges_e": {"C": 0.22, "H": 0.19, "O": -1.24}, "charges_of_unlike_sites_e": {"C1": 0.0, "C2": -0.02, "C3": -0.01, "C4": -0.03, "C5": -0.04, "C6": -0.01, "C7": 1.64, "H1": 0.11, "H2": 0.07, "H3": 0.04, "H4": 0.66, "H5": 0.08}, "mean_basin_volumes_Å3": {"C": 9.6, "H": 5.4, "O": 17.1}}, "ground_state": {"method": "r²SCAN+rVV10", "program": "our DFT code", "energy_above_hull_meV_per_atom": 169, "magnetic_order": "none"}, "notes_on_the_results": {"notes": ["The remaining notes are on the crystal's structure and ground state.", "Its volume ends 8% smaller than in the measured structure from which it began. The calculation leaves out thermal and zero-point expansion."]}, "run_times": {"this_property": ["Our DFT code, r²SCAN+rVV10 single point with Bader charges (56 atoms, 80 k-points): 26 s on 16 vCPUs (AMD EPYC)."]}}